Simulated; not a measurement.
{"formula": "CsRb2Ge2I7", "space_group": "C2/m", "property": "Bader charges", "method": {"name": "r²SCAN+rVV10, with Bader's analysis of the density", "program": "our DFT code", "known_error": "In our tests on over 100 crystals, our DFT code's and VASP's mean charges of an element differed by 0.01 e in the median, and by about 0.3 e at most, in perchlorates, where our DFT code's match a calculation with all the electrons."}, "notes": ["Sites are numbered by element in the order of the structure's list, and are given only where an element's atoms differ by 0.05 e or more.", "A Bader charge is not an oxidation state: in a salt it's usually smaller, and in an alloy it also counts how the atoms share the space.", "Our own script averages the atoms' charges, and gives any maximum of the density on a bond between two like atoms of a non-metal or metalloid to those atoms.", "The values leave out spin–orbit coupling.", "The remaining notes are on the crystal's structure and ground state.", "With spin–orbit coupling a gap in r²SCAN+rVV10 is usually too narrow, so it needn't be nearer the real one than the gap without."], "caution": "The crystal's structure or ground state is in some doubt; see the notes after the results.", "values": {"mean_charges_e": {"Cs": 0.85, "Rb": 0.85, "Ge": 0.73, "I": -0.57}, "charges_of_unlike_sites_e": {"I1": -0.59, "I2": -0.65, "I3": -0.53}, "mean_basin_volumes_Å3": {"Cs": 41.2, "Rb": 31.9, "Ge": 18.7, "I": 50.9}}, "structure": {"cell": {"a": 8.328, "b": 8.255, "c": 15.437, "beta": 104.73}, "sites": [["Cs", "2a", 0, 0, 0], ["Rb", "4i", 0.1669, 0, 0.3582], ["Ge", "4i", 0.3854, 0, 0.7953], ["I", "2b", 0, 0.5, 0], ["I", "4i", 0.3028, 0, 0.5999], ["I", "8j", 0.1614, 0.2498, 0.8037]], "relaxed_in": "r²SCAN+rVV10", "starting_structure": "a calculated one from the Alexandria database"}, "ground_state": {"method": "r²SCAN+rVV10", "program": "our DFT code", "energy_above_hull_meV_per_atom": 19, "magnetic_order": "none"}, "notes_on_the_results": {"notes": ["The basins leave out 3% of the cell, where the density is under 0.001 electrons per bohr³.", "The remaining notes are on the crystal's structure and ground state.", "At its size, the gap in r²SCAN+rVV10 is typically 20 to 40% too narrow, by our tests, and can be under half the real one."]}, "run_times": {"this_property": ["Our DFT code, r²SCAN+rVV10 single point with Bader charges (12 atoms, 96 k-points): 21 s on 16 vCPUs (Intel Xeon)."]}}